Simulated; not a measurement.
{"formula": "CdS", "space_group": "P6_3mc", "property": "the electronic and static permittivities, Born charges and optical vibrations at Γ", "method": {"name": "the dielectric response, starting from the crystal as relaxed in PBE0", "program": "our DFT code", "run_in": "PBE0", "by_quantity": ["birefringence: PBE0, of the electrons alone, at long wavelengths; in size", "refractive index: PBE0, of the electrons alone, at long wavelengths"], "in_general": "Perturbation theory gives the electronic permittivity and, except in most magnets, the Born charges. Where it can't take the ground state's functional, another stands in. Harmonic vibrations give the ions' part. Against measurements, r²SCAN's electronic permittivity was typically 5% off (HSE06's 2%), at worst 31% high or 66% low, and the top frequency 3%. Across 120 crystals, r²SCAN's static permittivity was typically 4% off below 20, and 21% above. Our DFT code gives the electrons' response and force constants. A repeat uses VASP. Our own scripts take slopes where runs give only forces or Berry phases, impose symmetry and sum rules, find the modes, and apply Gonze and Lee's formulas.", "caveats": ["Our DFT code calculated the response to a field and the vibrations at Γ by perturbation theory in PBE0, for the relaxed crystal. The field's k-mesh was a little too coarse. So the response is corrected by two thirds of the change that r²SCAN shows from that mesh to a converged one, since HSE06's electronic permittivity changed by about that share in our tests."]}, "values": {"electronic_permittivity": 5.05, "static_permittivity": 8.6, "refractive_index": 2.248, "birefringence": 0.014, "lowest_optical_vibration_at_Γ_in_cm⁻¹": 46, "highest_vibration_at_Γ_without_the_longitudinal_shift_in_cm⁻¹": 297, "highest_vibration_at_Γ_with_the_longitudinal_shift_in_cm⁻¹": 299}, "structure": {"cell": {"a": 4.167, "c": 6.768}, "sites": [["Cd", "2b", "1/3", "2/3", 0], ["S", "2b", "1/3", "2/3", 0.3771]], "relaxed_in": "PBE0", "starting_structure": "a measured one from the Crystallography Open Database"}, "notes_on_the_results": {"notes": ["Our DFT code calculated the response to a field and the vibrations at Γ by perturbation theory in PBE0, for the relaxed crystal. The field's k-mesh was a little too coarse. So the response is corrected by two thirds of the change that r²SCAN shows from that mesh to a converged one, since HSE06's electronic permittivity changed by about that share in our tests. Uncorrected, its mean is 4.97.", "Electronic permittivity ε∞, with the ions held: 5.03 in the plane of a and b and 5.09 along c, with a mean of 5.05. Well below the gap and above the vibrations, the mean gives a refractive index of 2.248, and the birefringence is 0.014, with the higher index for a field along c.", "Born charges in e, as means over directions: Cd +2.18, S −2.18. For a shift and a field along c they are +2.23 and −2.23.", "Static permittivity, with the ions free and the cell held: 8.40 in the plane of a and b and 8.96 along c, with a mean of 8.59. Of the 3.53 that the ions add to the mean, 2.24 comes from the vibration at 231 cm⁻¹ (kinetic energy 78% S and 22% Cd) and 1.29 from that at 223 cm⁻¹ (78% S and 22% Cd). The polar vibrations' mean frequency, weighted by what each adds and taken over inverse squares, is 228 cm⁻¹.", "Optical vibrations at Γ, without the longitudinal shift, in cm⁻¹: 46 (×2), 135, 223*, 231* (×2), 244 (×2), 297. Those marked * are infrared-active. The lowest one's kinetic energy is 84% Cd and 16% S, and the highest one's 98% S. With the field that a long polar wave brings, the highest frequency in any direction is 299 cm⁻¹, and that vibration's kinetic energy is 78% S and 22% Cd."]}, "run_times": {"this_calculation": ["Our DFT code, PBE0 DFPT Γ-point phonons with their ground state (4 atoms, 196 k-points): 73 s on 32 vCPUs (AMD EPYC).", "Our DFT code, PBE0 single point (4 atoms, 75 k-points): 10 s on 16 vCPUs (Intel Xeon).", "Our DFT code, PBE0 DFPT permittivity and Born charges with their ground state (4 atoms, 75 k-points): 47 s on 16 vCPUs (Intel Xeon).", "Our DFT code, r²SCAN DFPT permittivity and Born charges with their ground state, 2 runs (4 atoms): 17 s (75 k-points) and 2.0 min (196 k-points, 600-point k-mesh for the field's response in a reduced basis) on 4 vCPUs.", "Together these used 63 vCPU-minutes."]}}